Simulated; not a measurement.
{"formula": "Mg3PdPt2Ga3", "space_group": "P-62m", "property": "electric field gradients and quadrupole couplings", "method": {"name": "r²SCAN", "program": "our DFT code", "known_error": "These runs use's own PAW data, which differ from the ground state's."}, "notes": ["The gradients are for atoms at rest. Vzz is the tensor's principal value of largest size. A coupling is the size of eQVzz/h, for the isotope's tabulated quadrupole moment Q (Stone, IAEA, INDC(NDS)-0833, 2021).", "Spin–orbit coupling is left out, which can move the gradients at and beside Pt. In our tests it moved some heavy elements' by next to nothing, and Bi's in Bi₂Se₃ by over half.", "We haven't compared a gradient at Pt with measurement, so the known error doesn't cover it."], "caution": "Some of these results are doubtful; see the notes after them.", "structure": {"cell": {"a": 7.222, "c": 3.255}, "sites": [["Mg", "3f", 0.386, 0, 0], ["Pd", "1a", 0, 0, 0], ["Pt", "2d", "1/3", "2/3", 0.5], ["Ga", "3g", 0.7172, 0, 0.5]], "relaxed_in": "r²SCAN", "starting_structure": "a calculated one from the Open Quantum Materials Database"}, "values": {"sites": {"Mg": {"Vzz_1e21_V_per_m2": -0.89, "asymmetry": 0.41, "isotope": "25Mg", "quadrupole_coupling_size_MHz": 4.29, "highest_NQR_line_MHz": 1.25}, "Pd": {"Vzz_1e21_V_per_m2": 6.9, "asymmetry": 0.0, "isotope": "105Pd", "quadrupole_coupling_size_MHz": 110, "highest_NQR_line_MHz": 33.0}, "Pt": {"Vzz_1e21_V_per_m2": 9.13, "asymmetry": 0.0, "Vzz_axis": "along c"}, "Ga": {"Vzz_1e21_V_per_m2": 5.0, "asymmetry": 0.34, "isotope": "69Ga", "quadrupole_coupling_size_MHz": 20.7, "highest_NQR_line_MHz": 10.5}}}, "ground_state": {"method": "r²SCAN", "program": "our DFT code", "energy_above_hull_meV_per_atom": 34, "magnetic_order": "none"}, "notes_on_the_results": {"notes": ["At Pt, a coarser mesh of k-points changes the gradient by 7%.", "By Löwdin's projections in our DFT code, Pt's d orbitals hold 9.28 electrons, and dxy + dx²−y² − (dxz + dyz)/2 − dz² is −0.12, with z along the axis of Vzz. These counts move charge from anions to cations, so they compare only between sites with like neighbours, and to about 0.03 electron. A positive imbalance makes Vzz more positive, but uneven p orbitals, which aren't counted, often outweigh it.", "The gradient at Pd and Pt is what is left of large parts that cancel. In our repeats of gradients over 0.3 × 10²¹ V/m² that passed our other checks, our DFT code's and VASP's sizes differed by over a quarter at 3 of 36 sites of Pd.", "At Mg, Pd and Ga, a coarser mesh of k-points may change the gradient by up to a quarter, or by 0.04 × 10²¹ V/m² where it is small.", "The remaining notes are on the crystal's structure and ground state.", "The crystal's relaxation moved far from the starting structure."]}, "run_times": {"this_property": ["Our DFT code, r²SCAN single point with electric field gradients (9 atoms, 3,600 k-points): 1.8 min on 4 vCPUs (Intel Xeon).", "Our DFT code, r²SCAN single point with electric field gradients on a coarser k-mesh as a check (9 atoms, 1,620 k-points): 69 s on 4 vCPUs (Intel Xeon).", "Our DFT code, r²SCAN single point (9 atoms, 735 k-points): 27 s on 4 vCPUs (AMD EPYC).", "Together these used 14 vCPU-minutes."]}}